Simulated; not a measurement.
{"formula": "C10H8O6Zn", "space_group": "C2/c", "property": "electronic permittivity and Born charges", "method": {"name": "HSE06 perturbation theory, with the ions held, on the structure from r²SCAN+rVV10", "program": "dft", "known_error": "In our tests of HSE06 on 19 crystals without moments, the electronic permittivity was typically 2% from the measured one, and at worst 35% too low, but no tested crystal was molecular or hydrogen-bonded."}, "notes": ["The indices and the reflectance, at normal incidence, hold well below the gap and above the vibrations, and the polarisability is by Clausius and Mossotti's relation. A single permittivity is a mean over directions, and the single index and the reflectance follow from the mean electronic permittivity. The principal indices are listed lowest first, and the birefringence is their spread.", "Tensors have x along a and y in the plane of a and b, and a Born tensor is that of the atom at its site's listed position, with a row for each direction of the field. An element's sites are numbered in the structure's order.", "The structure's stability wasn't tested in HSE06.", "The remaining notes are on the crystal's structure and ground state.", "The gap in r²SCAN+rVV10 is typically 20 to 30% too narrow, by our tests."], "structure": {"cell": {"a": 16.44, "b": 8.464, "c": 7.261, "beta": 97.66}, "sites": [["Zn", "4e", 0, 0.0859, 0.25], ["H", "8f", 0.0524, 0.3965, 0.018], ["H", "8f", 0.1393, 0.5078, 0.122], ["H", "8f", 0.1533, 0.3256, 0.0046], ["H", "8f", 0.24, 0.0989, 0.7852], ["C", "8f", 0.0965, 0.128, 0.5945], ["C", "8f", 0.1145, 0.3898, 0.0905], ["C", "8f", 0.1741, 0.1936, 0.5405], ["C", "8f", 0.178, 0.2791, 0.3752], ["C", "8f", 0.2461, 0.1662, 0.6613], ["O", "8f", 0.0278, 0.1641, 0.5037], ["O", "8f", 0.1024, 0.0375, 0.7337], ["O", "8f", 0.1077, 0.3055, 0.2583]], "relaxed_in": "r²SCAN+rVV10", "starting_structure": "a measured one from the Crystallography Open Database"}, "values": {"electronic_permittivity": 2.73, "refractive_index": 1.65, "principal_refractive_indices": [1.527, 1.648, 1.773], "birefringence": 0.247, "reflectance_below_the_gap": 0.06, "electronic_polarisability_Å3_per_formula_unit": 21.9, "electronic_permittivity_tensor": [[3.1, 0, 0.12], [0, 2.33, 0], [0.12, 0, 2.75]], "born_charges_e": [{"site": "Zn", "mean": 2.42, "tensor": [[2.83, 0, 0.6], [0, 2.08, 0], [-0.38, 0, 2.35]]}, {"site": "H1", "mean": 0.08, "tensor": [[0.06, 0.07, -0.04], [0.07, 0.16, 0.05], [-0.06, 0.04, 0.01]]}, {"site": "H2", "mean": -0.02, "tensor": [[0.04, -0.01, -0.09], [-0.09, -0.06, -0.11], [0.05, -0.03, -0.03]]}, {"site": "H3", "mean": -0.02, "tensor": [[-0.03, 0.1, 0], [0.03, 0.01, 0.04], [0.18, 0.01, -0.04]]}, {"site": "H4", "mean": 0.15, "tensor": [[0.2, 0.02, -0.01], [0.02, 0.18, 0.02], [0, 0.05, 0.08]]}, {"site": "C1", "mean": 2.17, "tensor": [[3.09, 0.51, -0.01], [0.71, 1.31, -1.04], [0.32, -1.21, 2.11]]}, {"site": "C2", "mean": 0.62, "tensor": [[0.28, -0.05, 0.07], [0.07, 0.54, -0.42], [-0.21, -0.36, 1.03]]}, {"site": "C3", "mean": -0.36, "tensor": [[-0.93, -0.07, -0.07], [-0.48, -0.14, -0.02], [0.43, 0.07, -0.02]]}, {"site": "C4", "mean": 0.58, "tensor": [[0.82, -0.23, 0.81], [-0.56, 0.07, -0.07], [1.45, -0.01, 0.84]]}, {"site": "C5", "mean": -0.14, "tensor": [[-0.03, -0.13, 0.22], [0.38, -0.17, 0.03], [-0.65, -0.17, -0.22]]}, {"site": "O1", "mean": -1.55, "tensor": [[-2.26, -0.05, -0.71], [-0.09, -0.87, 0.01], [-0.73, 0.22, -1.5]]}, {"site": "O2", "mean": -1.52, "tensor": [[-1.48, -0.43, 0.18], [-0.52, -1.34, 0.86], [0.37, 1.05, -1.74]]}, {"site": "O3", "mean": -1.2, "tensor": [[-1.17, 0.05, -0.64], [0.17, -0.71, 0.58], [-0.95, 0.47, -1.7]]}]}, "ground_state": {"method": "r²SCAN+rVV10", "program": "dft", "energy_above_hull_meV_per_atom": 234, "magnetic_order": "none"}, "run_times": {"this_property": ["HSE06 single point (50 atoms, 9 k-points): 26 s on 16 vCPUs (Intel Xeon).", "HSE06 DFPT permittivity and Born charges with their ground state (50 atoms, 9 k-points, further k-points of its own for the field's response): 48 s on 32 vCPUs (AMD EPYC).", "Together these used 33 vCPU-minutes."]}}